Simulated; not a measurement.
{"formula": "CuMgF6", "space_group": "R-3", "property": "orbital make-up of the electronic states", "method": {"name": "r²SCAN, with Löwdin's projections of the states", "program": "our DFT code", "known_error": "In our tests on 61 crystals, our DFT code and VASP agreed within 0.05 eV on a centre and 1 point on a share nine times in ten, but another choice of orbitals often changes a share by 10 to 60% of itself, and typically moves a centre by 0.1 eV, or by 0.3 for an early metal's d and 0.7 for a metal's p."}, "notes": ["Our DFT code projects the states on free atoms' orbitals, made orthogonal by Löwdin's method, and our own script averages over energy, so counts and shares are approximate.", "A shell's centre is the mean energy of the middle 80% of its filled states, over all its element's atoms, and its marks are the means around their 10% and 90% points. Its count includes its share of the bonds, so a formally empty shell has one too.", "What a shell has below the lowest energy that is counted, as in the 2s bands of N, O and F, is left out, so its count can be short.", "Energies are from the valence-band top, and states are counted down to −12 eV. A shell may have gaps between its marks, so its centre is a mean and needn't be a level. Weight in a distant band can pull a mark far out, and the centre too.", "The shares of the highest filled and the lowest empty state are means over any states that are degenerate with them. Those within 0.3 eV can differ, since a flatter band nearby can outweigh that state.", "The rest of the states lies in shells that aren't named, such as most elements' outer s, or in no orbital, as between the atoms. Most metals' empty p shells aren't projected on, so their neighbours' counts and shares take in part of that weight.", "The remaining notes are on the crystal's structure and ground state.", "r²SCAN can choose the wrong magnetic order, or give one to a crystal that really has none."], "caution": "The crystal's structure or ground state is in some doubt; see the notes after the results.", "structure": {"cell": {"a": 4.874, "c": 13.169}, "sites": [["Cu", "3a", 0, 0, 0], ["Mg", "3b", 0, 0, 0.5], ["F", "18f", 0.0201, 0.3714, 0.7469]], "relaxed_in": "r²SCAN", "starting_structure": "a calculated one from the Alexandria database"}, "values": {"filled_shells": {"Cu 3d": {"electrons_per_atom": 8.5, "centre_eV": -4.1, "lower_mark_eV": -5.7, "upper_mark_eV": -1.1}, "F 2p": {"electrons_per_atom": 5.6, "centre_eV": -1.97, "lower_mark_eV": -4.6, "upper_mark_eV": -0.5}}, "shares_within_0.3_eV_of_the_valence_band_top_percent": {"F 2p": 83, "Cu 3d": 16, "the rest": 1}, "shares_within_0.3_eV_of_the_conduction_band_bottom_percent": {"F 2p": 65, "Cu 3d": 33, "the rest": 2}, "shares_of_the_highest_filled_state_percent": {"F 2p": 74, "Cu 3d": 24, "the rest": 2}, "shares_of_the_lowest_empty_state_percent": {"F 2p": 66, "Cu 3d": 32, "the rest": 3}}, "ground_state": {"method": "r²SCAN", "program": "our DFT code", "energy_above_hull_meV_per_atom": 86, "magnetic_order": "antiferromagnetic"}, "notes_on_the_results": {"notes": ["The remaining notes are on the crystal's structure and ground state.", "A distortion to a lower symmetry strains the crystal by up to 3.0% and shifts atoms by up to 0.04 Å, which is averaged out in the structure that is given.", "Without a U, the gap in r²SCAN of a compound with moments on an open d shell can be several times too narrow."]}, "run_times": {"this_property": ["Our DFT code, r²SCAN single point with density of states (16 atoms, 144 k-points, 1,056-point k-mesh for the density of states, spin-polarised): 47 s on 16 vCPUs (AMD EPYC)."]}}